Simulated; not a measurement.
{"material": "A free film of polar orthorhombic (Pca2₁) HfO2 with (110) faces, 16 layers of cations thick, at its crystal's own lattice, bare", "series": ["A free film of polar orthorhombic (Pca2₁) HfO2 with (110) faces, at its crystal's own lattice, bare. What changes is the thickness.", "A free film of HfO2 with faces that come from the fluorite cube's {110}, 16 layers of cations thick, at its crystal's own lattice, bare. What changes is the phase and its face.", "A free film of a compound in the phase polar orthorhombic (Pca2₁) with (110) faces, 16 layers of cations thick, at its crystal's own lattice, bare. What changes is the compound."], "method": "Plane-wave PAW DFT in VASP 6.6.1, with static nuclei and a 600 eV cutoff, on a neutral periodic film of Hf32O64 with 14 Å of vacuum and a dipole correction. It was cut from the crystal's r²SCAN+rVV10 structure (indexed on a cell of 5.225, 5.015 and 5.038 Å at 90.0°, 90.0° and 90.0°), with a face of 5.038 × 7.242 Å at 90.0°. Energies are on a 2×1 k-mesh that is shifted off Γ. Levels are on a 2×2 one with Γ, which can miss a band's edge, and so are HSE06's energies, as differences from r²SCAN+rVV10's. One-shot HSE06 is HSE06's energy and levels on r²SCAN+rVV10's orbitals, without self-consistency. There is no vibrational energy, substrate or electrode. The learned potential PET-MAD, with an electrostatic term of ours, relaxed 399 arrangements of a face on 2 cuts of the crystal, with the inside held, and then 20 whole films. It also relaxed 4 starts made from the forms that like films take at another thickness or strain, in a smaller cell or in a like compound. With steps from PET-MAD, r²SCAN+rVV10 relaxed 1 structure. No larger cell was searched, and no other phase unless this film or a like one fell into it. Every atom was free, with no symmetry. The other functionals' values are single points on that structure and on its crystal's. By our own marks, a film keeps its phase if at most a twentieth of its middle layers' bonds break, as few are new, and as vectors they lie within 0.35 Å of the crystal's on average. A bond that moves by over 1.2 Å counts as broken.", "known_errors": ["r²SCAN+rVV10's bare surface energies, as means over Wulff shapes, against 17 measured on oxides, nearly all by calorimetry on powders: 28% off on average (our mark is 25%), and 7 are too large in size; the changes between them are 79% off (mark 50%), and 37 of 49 go the right way. This missed our marks. The measurements disagree too: monoclinic ZrO2 has 3.45 J/m² by its heat of solution (Radha et al., 2009), and 1.93 by that of adsorbing water (Drazin and Castro, 2015).", "r²SCAN+rVV10's shifts of the outer atoms, against 18 from diffraction on TiO2, Al2O3, MgO and ZnO: 64% off on average (our mark is 40%), and 12 are too large in size; 16 of 18 have the right sign. This missed our marks.", "The crystals' ionisation energies in HSE06, one-shot or self-consistent, against 9 from photoemission on oxides and GaN: 7% off on average (our mark is 10%), and 3 are too large in size; the changes between them are 71% off (mark 50%), and 24 of 27 go the right way. This missed our marks.", "A search with twice the effort, from another seed, found a lower form, by over 0.02 J/m², in 0 of 40 bare films that keep their phase. The largest gain was 0.00 J/m², or 0% of their mean surface energy.", "The records give the forms so found, but a film with no such start may have missed as much.", "In PBEsol, Quantum ESPRESSO's energies for each area differ from VASP's by 1.1% on average, in 82 of our bare films.", "On average over the 348 of our bare HfO2 films that had both, one-shot HSE06 differs from self-consistent HSE06 by 0.3% in the energy for each area, +0.05 eV (+0.6%) in the ionisation energy and +0.13 eV (+2.5%) in the gap.", "Another code, our DFT code, with its own PAW files, puts the polar, antipolar and tetragonal crystals' r²SCAN+rVV10 energies over the monoclinic's within 2.1 meV per cation of VASP's, and within 3.5%."], "thickness_at_the_crystal's_density_nm": 2.89, "r²SCAN+rVV10_phase": "Of the 112 bonds that its middle has as cut, it has broken 0, and it has made 0 new. As vectors they lie 0.01 Å from the crystal's. The coordination there is 6.8. So it keeps its phase.", "energies": {"about": "The film's energy over that of its crystal, for the area of its two faces, so it's their mean.", "surface_energy_J_per_m2": {"r²SCAN+rVV10": 2.077, "r²SCAN": 1.826, "PBEsol": 1.684, "LDA": 1.87, "one-shot HSE06": 1.674, "spread_as_percent_of_the_main_value": 19}, "the_compound's_usual_phase": "monoclinic (P2₁/c)", "the_film's_energy_over_that_phase's_crystal_meV_per_cation": {"r²SCAN+rVV10": 340.3, "r²SCAN": 321.5, "PBEsol": 299.6, "LDA": 314.7, "one-shot HSE06": 310.2}, "its_own_crystal's_part_of_that_meV_per_cation": {"r²SCAN+rVV10": 44.8, "r²SCAN": 61.7, "PBEsol": 60.0, "LDA": 48.6, "one-shot HSE06": 71.9}}, "r²SCAN+rVV10_stress": {"about": "The film's stress beyond its crystal's, as the mean of its two faces. It's positive where a face would shrink, and x is along the cell's first axis.", "surface_stress_N_per_m": {"xx": -2.8, "yy": 0.65, "xy": -0.02}}, "r²SCAN+rVV10_polarisation": {"cations'_mean_shift_against_the_anions_along_x_y_and_the_normal_A": {"in_the_crystal": [-0.287, 0.0, 0.0], "in_the_film's_middle": [-0.288, 0.0, 0.0]}, "about_that_shift": "The film's is the crystal's, plus the mean change in each middle cation's offset from the centre of the 8 anions that are its nearest in the unstrained crystal.", "that_shift_in_the_middle_along_the_crystal's_as_percent_of_it": 100}, "levels_eV": {"the_top's_vacuum_over_the_bottom's": {"r²SCAN+rVV10": 0.01, "r²SCAN": 0.01, "PBEsol": 0.02, "LDA": 0.02}, "about_the_edges": "Against the vacuum beside each face. The film's own edges are its last filled and first empty levels, wherever in the film they lie. The crystal's edges are those of the bulk, placed by the mean potential at the middle layers' cations, so they leave out surface states and confinement.", "the_film's_own_edges": {"r²SCAN+rVV10": {"top": {"ionisation_energy": 5.84, "electron_affinity": 1.6}, "bottom": {"ionisation_energy": 5.85, "electron_affinity": 1.6}, "gap": 4.25}, "one-shot HSE06": {"top": {"ionisation_energy": 6.6, "electron_affinity": 1.38}, "bottom": {"ionisation_energy": 6.6, "electron_affinity": 1.38}, "gap": 5.22}}, "the_crystal's_edges": {"r²SCAN+rVV10": {"top": {"ionisation_energy": 6.23, "electron_affinity": 1.22}, "bottom": {"ionisation_energy": 6.24, "electron_affinity": 1.23}, "gap": 5.01}, "one-shot HSE06": {"top": {"ionisation_energy": 6.99, "electron_affinity": 0.72}, "bottom": {"ionisation_energy": 6.99, "electron_affinity": 0.72}, "gap": 6.27}}}, "r²SCAN+rVV10_structure": {"about": "Coordinations are Hoppe's effective ones, with their weighted bond lengths. An anion's charge is Bader's, with its hydrogens'. A face's anions are those down to 1.2 Å under its outer layer of cations.", "space_group_within_0.05_A": "P2_1", "its_cut_leaves_two_like_faces": true, "the_crystal": {"coordination": 6.8, "bond_A": 2.131, "bader_charge_e": 2.66, "anions": ["4 O on 3 cations at 2.10 Å, -1.32 e", "4 O on 4 cations at 2.17 Å, -1.34 e"]}, "layers_of_cations_from_the_top": {"coordination": [5.3, 6.7, 6.9, 6.8, 6.8, 6.8, 6.8, 6.8, 6.8, 6.8, 6.8, 6.8, 6.8, 6.9, 6.7, 5.3], "bond_A": [2.06, 2.126, 2.126, 2.131, 2.13, 2.13, 2.13, 2.13, 2.13, 2.13, 2.13, 2.13, 2.131, 2.126, 2.126, 2.061], "bader_charge_e": [2.57, 2.65, 2.66, 2.66, 2.66, 2.66, 2.66, 2.66, 2.66, 2.66, 2.66, 2.66, 2.66, 2.66, 2.65, 2.57]}, "spacings_between_them_A": [1.3, 2.199, 1.498, 2.079, 1.553, 2.052, 1.565, 2.048, 1.565, 2.052, 1.553, 2.079, 1.498, 2.199, 1.3], "their_changes_from_the_crystal's_percent": [-17.2, 7.4, -4.6, 1.6, -1.1, 0.2, -0.4, 0.0, -0.4, 0.2, -1.1, 1.6, -4.6, 7.4, -17.2], "each_face's_anions_and_any_foreign_ones_inside": {"top": ["1 O on 2 cations at 2.00 Å, -1.26 e", "4 O on 3 cations at 2.10 Å, -1.31 e"], "bottom": ["1 O on 2 cations at 2.00 Å, -1.26 e", "4 O on 3 cations at 2.10 Å, -1.31 e"]}, "cell_A": [[5.038, 0.0, 0.0], [0.0, 7.242, 0.0], [0.0, 0.0, 41.5]], "fractional_positions": {"O": "0.5053 0.6068 0.8308; 0.0711 0.2126 0.8301; 0.9878 0.5944 0.8265; 0.5794 0.0885 0.8174; 0.1001 0.8815 0.7990; 0.4932 0.3789 0.7801; 0.5996 0.7691 0.7777; 0.9892 0.3725 0.7776; 0.4950 0.0833 0.7449; 0.1078 0.6930 0.7437; 0.9942 0.0716 0.7420; 0.6089 0.5711 0.7228; 0.1076 0.3635 0.7124; 0.4963 0.8650 0.6930; 0.6082 0.2390 0.6917; 0.9969 0.8499 0.6910; 0.4964 0.5637 0.6573; 0.1109 0.1727 0.6565; 0.9963 0.5497 0.6547; 0.6125 0.0498 0.6353; 0.1110 0.8429 0.6255; 0.4971 0.3435 0.6064; 0.6107 0.7189 0.6048; 0.9971 0.3284 0.6040; 0.4968 0.0435 0.5701; 0.1110 0.6526 0.5693; 0.9968 0.0287 0.5676; 0.6114 0.5289 0.5485; 0.1111 0.3224 0.5385; 0.4970 0.8227 0.5194; 0.6111 0.1986 0.5177; 0.9970 0.8078 0.5169; 0.4971 0.5230 0.4830; 0.1111 0.1322 0.4822; 0.9969 0.5081 0.4805; 0.6112 0.0084 0.4614; 0.1113 0.8019 0.4514; 0.4968 0.3020 0.4323; 0.6110 0.6781 0.4306; 0.9967 0.2873 0.4298; 0.4972 0.0024 0.3959; 0.1108 0.6119 0.3952; 0.9972 0.9872 0.3935; 0.6113 0.4879 0.3744; 0.1125 0.2809 0.3646; 0.4963 0.7810 0.3452; 0.6110 0.1580 0.3434; 0.9964 0.7670 0.3427; 0.4971 0.4807 0.3090; 0.1084 0.0916 0.3082; 0.9965 0.4656 0.3069; 0.6080 0.9672 0.2875; 0.1090 0.7595 0.2771; 0.4944 0.2590 0.2579; 0.6080 0.6376 0.2562; 0.9951 0.2474 0.2551; 0.4895 0.9582 0.2223; 0.0998 0.5614 0.2222; 0.9934 0.9517 0.2198; 0.6004 0.4492 0.2009; 0.0790 0.2421 0.1824; 0.4879 0.7362 0.1734; 0.5710 0.1183 0.1698; 0.0053 0.7239 0.1692", "Hf": "0.7424 0.8257 0.8202; 0.7579 0.3653 0.8194; 0.2458 0.6117 0.7888; 0.2403 0.1357 0.7880; 0.7411 0.3184 0.7373; 0.7492 0.8423 0.7335; 0.2454 0.0958 0.7010; 0.2459 0.6123 0.6977; 0.7460 0.8003 0.6507; 0.7474 0.3180 0.6478; 0.2467 0.5744 0.6133; 0.2469 0.0918 0.6103; 0.7468 0.2799 0.5639; 0.7470 0.7974 0.5608; 0.2470 0.0541 0.5262; 0.2469 0.5712 0.5231; 0.7470 0.7595 0.4768; 0.7469 0.2767 0.4737; 0.2472 0.5334 0.4392; 0.2468 0.0508 0.4360; 0.7470 0.2389 0.3897; 0.7467 0.7563 0.3866; 0.2477 0.0127 0.3522; 0.2460 0.5304 0.3492; 0.7461 0.7183 0.3022; 0.7455 0.2348 0.2990; 0.2495 0.4883 0.2664; 0.2413 0.0122 0.2626; 0.7406 0.1950 0.2119; 0.7459 0.7190 0.2111; 0.2582 0.9654 0.1806; 0.2426 0.5049 0.1798"}}, "run_times": ["a crystal's r²SCAN+rVV10 relaxation in VASP, with steps from PET-MAD (12 atoms): 430 s on 8 vCPUs (AMD EPYC).", "a search of the faces with the learned potential PET-MAD, 3 runs (96 atoms): 139 to 238 s each on 16 vCPUs (AMD EPYC).", "a film's r²SCAN+rVV10 relaxation in VASP, with steps from PET-MAD (96 atoms): 983 s on 32 vCPUs (AMD EPYC).", "relaxations with the learned potential PET-MAD, 3 runs (96 atoms): 28 to 87 s each on 8 vCPUs (AMD EPYC).", "a film's single points in VASP, in r²SCAN+rVV10, r²SCAN, PBEsol and the LDA, with Bader's charges by critic2 (96 atoms): 1,509 s on 32 vCPUs (AMD EPYC).", "a film's one-shot HSE06 single point in VASP, after one in r²SCAN+rVV10 (96 atoms): 1,983 s on 32 vCPUs (Intel Xeon).", "a crystal's single points in VASP, in r²SCAN+rVV10, r²SCAN, PBEsol and the LDA, with Bader's charges by critic2, 2 runs (12 atoms): 138 to 257 s each on 8 vCPUs (AMD EPYC, Intel Xeon).", "a crystal's one-shot HSE06 single point in VASP, after one in r²SCAN+rVV10, 3 runs (12 atoms): 124 to 135 s each on 8 vCPUs (AMD EPYC, Intel Xeon).", "a crystal's r²SCAN+rVV10 relaxation in VASP, with steps from PET-MAD (12 atoms): 473 s on 16 vCPUs (AMD EPYC).", "a crystal's single points in VASP, in r²SCAN+rVV10, r²SCAN, PBEsol and the LDA, with Bader's charges by critic2 (12 atoms): 176 s on 16 vCPUs (AMD EPYC)."]}